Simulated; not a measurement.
{"formula": "CuSn(SO4)2", "space_group": "P-1", "property": "band gap and magnetic moments under pressure", "method": {"name": "r²SCAN, from cells of slightly less and more volume with the shape and atoms relaxed, at 0 K", "program": "dft", "known_error": "In our tests of r²SCAN on nine mostly stiff crystals without moments, the gap's dE/d ln V was on average 1.0 eV from the measured one and its dE/dP 7 meV per GPa, though a soft crystal's error per GPa can be many times that, and those tests say nothing of a magnet's slopes."}, "notes": ["The slopes leave out spin–orbit coupling, which can change them.", "The remaining notes are on the crystal's structure and ground state.", "r²SCAN binds monovalent Cu in oxides too weakly against divalent Cu and the metal, by about 0.1 eV for each Cu atom in our test against measurement. So it makes Cu₂O unstable against CuO and Cu, though the real one is stable.", "r²SCAN can choose the wrong magnetic order, or give one to a crystal that really has none."], "caution": "The crystal's structure or ground state is in some doubt; see the notes after the results.", "structure": {"cell": {"a": 4.687, "b": 4.789, "c": 7.61, "alpha": 76.24, "beta": 72.5, "gamma": 61.76}, "sites": [["Cu", "1a", 0, 0, 0], ["Sn", "1h", 0.5, 0.5, 0.5], ["S", "2i", 0.2755, 0.2395, 0.2388], ["O", "2i", 0.0032, 0.2531, 0.17], ["O", "2i", 0.1943, 0.1701, 0.4449], ["O", "2i", 0.2932, 0.547, 0.1933], ["O", "2i", 0.4022, 0.0256, 0.8325]], "relaxed_in": "r²SCAN", "starting_structure": "a calculated one from the Alexandria database"}, "values": {"gap_slope_with_pressure_meV_per_GPa": -62.6, "gap_slope_with_log_volume_eV": 3.39, "least_direct_gap_slope_with_log_volume_eV": 3.24, "log_moment_slope_with_log_volume": 0.08, "hydrostatic_bulk_modulus_GPa": 54.1}, "ground_state": {"method": "r²SCAN", "program": "dft", "energy_above_hull_meV_per_atom": 81, "band_gap_eV": 1.29, "band_gap_with_spin_orbit_eV": 1.28, "magnetic_order": "antiferromagnetic"}, "notes_on_the_results": {"notes": ["With 2% less and more volume (steps of 0.02 in ln V), and the shape and atoms relaxed, in the same magnetic order, the pressure changes by +1.18 and −0.99 GPa, which is a bulk modulus of 54.1 GPa. Each 1% of volume changes a by 0.09%, b by 0.22% and c by 0.47%, and the angles too.", "The r²SCAN gap changes by −68 meV when squeezed and by +67 meV when stretched, so dE/d ln V is 3.39 eV and dE/dP is −62.6 meV per GPa.", "The least direct gap changes by −65 meV when squeezed and by +65 meV when stretched, so its dE/d ln V is 3.24 eV and its dE/dP is −60.0 meV per GPa.", "The integral of the spin density's size, which is 0.09 μB per atom, changes by −0.16% when squeezed and by +0.15% when stretched, so d ln m/d ln V is 0.08.", "The remaining notes are on the crystal's structure and ground state.", "The crystal's relaxation began in space group R-3 with 12 atoms in the primitive cell, and didn't keep that symmetry.", "Without a U, the gap in r²SCAN of a compound with moments on an open d shell can be several times too narrow."]}, "run_times": {"this_property": ["r²SCAN relaxation in a fixed cell, 11 runs (24 atoms, 144 k-points, spin-polarised): from 57 s (1 step) to 1.8 min (6 steps) on 16 vCPUs (Intel Xeon), summing to 15 min.", "r²SCAN single point with band energies, 3 runs (24 atoms, 144 k-points, bands at 83 k-points, spin-polarised): 36 to 46 s each on 16 vCPUs (Intel Xeon), summing to 2.0 min.", "Together these used 4.4 vCPU-hours."]}}